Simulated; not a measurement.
{"formula": "C16H16ClNO2S2", "space_group": "Pc", "property": "Bader charges", "method": {"name": "r²SCAN+rVV10, with Bader's analysis of the density", "program": "our DFT code", "known_error": "In our tests on over 100 crystals, our DFT code's and VASP's mean charges of an element differed by 0.01 e in the median, and by about 0.3 e at most, in perchlorates, where our DFT code's match a calculation with all the electrons."}, "notes": ["Sites are numbered by element in the order of the structure's list, and are given only where an element's atoms differ by 0.05 e or more.", "A Bader charge is not an oxidation state: in a salt it's usually smaller, and in an alloy it also counts how the atoms share the space.", "Our own script averages the atoms' charges, and gives any maximum of the density on a bond between two like atoms of a non-metal or metalloid to those atoms.", "The remaining notes are on the crystal's structure and ground state.", "In a crystal of molecules, the gap in r²SCAN+rVV10 was typically 35 to 45% narrower than by G₀W₀ in our tests."], "values": {"mean_charges_e": {"C": 0.18, "H": 0.06, "O": -1.2, "N": -1.25, "S": 0.06, "Cl": -0.24}, "charges_of_unlike_sites_e": {"C1": 0.02, "C2": -0.02, "C3": 0.02, "C4": 0.5, "C5": 0.32, "C6": 0.02, "C7": 0.02, "C8": 0.13, "C9": 0.0, "C10": 1.5, "C11": -0.11, "C12": 0.01, "C13": 0.04, "C14": 0.02, "C15": 0.05, "C16": 0.34, "H1": 0.09, "H2": 0.02, "H3": 0.03, "H4": 0.01, "H5": 0.08, "H6": 0.0, "H7": 0.11, "H8": 0.11, "H9": 0.11, "H10": 0.12, "H11": 0.04, "H12": 0.0, "H13": 0.1, "H14": 0.03, "H15": 0.04, "H16": 0.04, "O1": -1.16, "O2": -1.23}, "mean_basin_volumes_Å3": {"C": 8.9, "H": 6.3, "O": 16.1, "N": 10.5, "S": 27.3, "Cl": 29.7}}, "structure": {"cell": {"a": 4.76, "b": 11.261, "c": 13.855, "beta": 90.58}, "sites": [["C", "2a", 0, -0.003, 0], ["C", "2a", -0.0109, 0.4469, 0.2372], ["C", "2a", -0.0001, 0.1342, 0.4725], ["C", "2a", 0.0576, 0.4661, 0.0665], ["C", "2a", 0.0452, 0.0718, 0.2993], ["C", "2a", 0.1302, 0.4981, 0.6607], ["C", "2a", 0.1578, 0.1532, 0.3784], ["C", "2a", 0.2266, 0.1319, 0.7875], ["C", "2a", 0.3481, 0.4101, 0.6719], ["C", "2a", 0.4184, 0.4137, 0.4972], ["C", "2a", 0.4403, 0.3671, 0.7694], ["C", "2a", 0.4825, 0.3705, 0.5921], ["C", "2a", 0.7216, 0.3291, 0.1257], ["C", "2a", 0.7877, 0.3608, 0.2205], ["C", "2a", 0.8508, 0.3819, 0.0479], ["C", "2a", 0.8929, 0.0741, 0.9168], ["H", "2a", 0.0394, 0.4709, 0.3112], ["H", "2a", 0.0947, 0.186, 0.5311], ["H", "2a", 0.1412, 0.2453, 0.3543], ["H", "2a", 0.2142, 0.0244, 0.0191], ["H", "2a", 0.1624, 0.0806, 0.2328], ["H", "2a", 0.382, 0.1349, 0.3894], ["H", "2a", 0.477, 0.4424, 0.818], ["H", "2a", 0.6327, 0.3152, 0.7639], ["H", "2a", 0.6503, 0.3061, 0.5974], ["H", "2a", 0.68, 0.3197, 0.2802], ["H", "2a", 0.6742, 0.0525, 0.8986], ["H", "2a", 0.7833, 0.1656, 0.4634], ["H", "2a", 0.7983, 0.3586, 0.9741], ["H", "2a", 0.8697, 0.0128, 0.0633], ["H", "2a", 0.8227, 0.0903, 0.2841], ["H", "2a", 0.9005, 0.1676, 0.9363], ["O", "2a", 0.1915, 0.49, 0.488], ["O", "2a", 0.5435, 0.3908, 0.4235], ["N", "2a", 0.0606, 0.0524, 0.8306], ["S", "2a", 0.1865, 0.2788, 0.8345], ["S", "2a", 0.4536, 0.1007, 0.7002], ["Cl", "2a", 0.4746, 0.219, 0.1054]], "relaxed_in": "r²SCAN+rVV10", "starting_structure": "a measured one from the Crystallography Open Database"}, "ground_state": {"method": "r²SCAN+rVV10", "program": "our DFT code", "energy_above_hull_meV_per_atom": 203, "magnetic_order": "none"}, "notes_on_the_results": {"notes": ["The remaining notes are on the crystal's structure and ground state.", "Its volume ends 7% smaller than in the measured structure from which it began. The calculation leaves out thermal and zero-point expansion."]}, "run_times": {"this_property": ["Our DFT code, r²SCAN+rVV10 single point with Bader charges (76 atoms, 60 k-points): 72 s on 16 vCPUs (Intel Xeon)."]}}